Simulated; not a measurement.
{"title": "Selective deposition: Mo(CO)₆ [hexacarbonylmolybdenum] on a layer of the inhibitor EtSH [ethanethiol] on amorphous Al₂O₃ with 7.2 OH per nm²", "layer": {"each_molecule_binds_by": "EtSH + OH* → C₂H₅S* + H₂O", "molecules_in_the_full_cell": 5, "molecules_per_nm2": 4.5, "note": "The layer is taken as given here, whether or not it would form and last at a process's temperature."}, "notation": "A star marks what is bound to the surface, and an inhibitor's group is written as its formula in square brackets.", "series": [{"series": "Selective deposition: Mo(CO)₆ [hexacarbonylmolybdenum] on a layer of EtSH [ethanethiol] on each surface", "what_changes": "the surface"}, {"series": "Selective deposition: each precursor on a layer of EtSH [ethanethiol] on amorphous Al₂O₃ with 7.2 OH per nm²", "what_changes": "the precursor"}, {"series": "Selective deposition: Mo(CO)₆ [hexacarbonylmolybdenum] on a layer of each inhibitor on amorphous Al₂O₃ with 7.2 OH per nm²", "what_changes": "the inhibitor"}], "method": {"slab": "The slab was cut from a glass that the learned potential PET-MAD-S 1.6 quenched from the melt, and that r²SCAN+rVV10 relaxed to zero stress. Its lower part is held, and carries three split water molecules. That potential placed the water, and annealed the slab, and r²SCAN+rVV10 then chose among several forms. Learned potentials proposed the layer's packing. For this record DFT relaxed all but the 52 held atoms of the slab's 141 (Al₃₆C₁₀H₃₄S₅O₅₆), in a periodic cell of 10.36 by 10.70 Å at 90° (1.11 nm²) that is 32.5 Å high. Those atoms and that height are the full layer's.", "dft": "Plane-wave PAW DFT, with a cutoff of 540 eV (around which the plane waves fade out), the Γ point alone, Gaussian smearing of 0.01 eV and a dipole correction. Each gas is one molecule in a box, at the same cutoff. Structures were converged on r²SCAN+rVV10's own forces, to 0.05 eV/Å, or at worst 0.1, unless a doubt says otherwise, by our optimiser, in which a learned potential only chooses the next point. Each energy is then a single point with a search for lower electronic states, magnetic ones included. The values in HSE06-D3(BJ), optB88-vdW, rev-vdW-DF2 and ωB97M-V are such single points on r²SCAN+rVV10's structures, and not those methods' own minima or saddles. The values on a finer k-mesh are single points on the same structures.", "search": "The structures were proposed by the potential PET-MAD (PET-MAD-S 1.6, learned from r²SCAN without spin), with D3(BJ) added. For binding, the whole precursor was dropped on the layer from up to 32 starts, and the lowest were briefly annealed with the layer. A reaction's own start counts as bound too, unless the potential's way in to it has a hump that would hinder it. A lower start behind such a hump is noted, or listed as a reaction if it binds by over 1.8 eV. Each search's energies count from the lowest, in DFT, of a few forms of the layer alone, among them any lower one that it had itself made. These reactions were searched, unless a note says otherwise: up to three sorts with the face itself, at the roomiest places that the layer leaves, and the likeliest of a few sorts of attack on the inhibitor. For each, the precursor was lowered into the layer from up to 32 starts, held with its bonds half made, and annealed. The lowest structures were climbed to saddles, or scanned along those bonds. Where the top was low, the precursor was also drawn back out by stages, to look for a higher point on its way in. DFT then converged the best path's top and its products, but didn't follow the path between them. A saddle has a negative curvature in DFT along the reacting bonds, and may have soft unstable motions besides. Where none was reached, the top is a structure that springs held, without the springs' energy, which can lie above or below the true saddle. Where the way in has a top too, the values are for the one whose free energy at 500 K is estimated to be higher, and each rate takes whichever is higher by its own method and temperature. A second learned potential also annealed some of the best structures, and its structure is used where DFT found that clearly lower. A lower pose or path, or another reaction altogether, may exist.", "warnings": "The optimiser's points go through the program's interface for dynamics, which can warn of a trajectory's energy whenever the search jumps to an unrelated structure. A real change of electronic state at a given structure shows against its single point, and is then listed as a doubt.", "states": "All of these are r²SCAN+rVV10's, unless a key names another method. An atom's number is its place in the cell, and a bonded neighbour is any atom within about 1.3 times the sum of the covalent radii, which at a saddle can be a mere contact. Energies count from the surface before the step, with any arriving gas far away. A slab's gap and edges are those of the whole thin slab at its k-points, surface states and underside included, so they aren't the material's own. The dipole is the whole cell's, and is positive where its positive end is on top. The room above a site is the mean distance to the inhibitors' nearest heavy atom from points 1.5, 3 and 4.5 Å above it, each counted up to 6 Å. Positions are those of the precursor and the atoms that hold it, with the vacuum along +z.", "rates": "Rates are by transition-state theory, from each named method's energies on r²SCAN+rVV10's structures, with a value for each temperature. The spread is the range of the methods' logarithms. rev-vdW-DF2 and optB88-vdW are close kin, so their agreement shows little. Gases are ideal, with their translation, rigid rotation, symmetry number and spin. Calculated vibrations are r²SCAN+rVV10's harmonic ones, of the whole molecule and of the surface's light atoms that it engages. A small imaginary one counts as real, and any under 50 cm⁻¹ is raised to that. Estimated vibrations come from a rule of ours, which turns a gas's rigid motions into soft vibrations and is fitted to calculated ones, so their prefactors are only typical ones. On 919 calculated states, most of them outside that fit, it misses the free energy's thermal part by 12% on average (about 13-fold in a rate at 280 °C), and by far more with bulky ligands, so it's shifted to match a like calculated state where there is one. For a bulky precursor that is bonded or reacting on an insulator's layer, that shift instead comes from fits of ours to how tightly its structure is held, made on about 4,000 calculated states. With each face left out in turn, they miss those states' thermal part by 5% on average (about threefold in a rate at 250 °C). They're less sure in the most crowded states, and at a top that is no saddle. Every site is taken to cover 0.2 nm², to match the calculated one, to ignore its neighbours and to trap each molecule that strikes it while it's empty. Desorption follows from that by detailed balance. “At once” marks a constant over kT/h, about 10¹³ s⁻¹, where this theory fails and no spread is given. A reaction's rate is how fast an unreacted site is converted for good, if that were its only reaction. A product can fall back until its by-product leaves, or until a further step uses it up, which is assumed to take a second. Only the time that a site spends unreacted is counted, so a rate can exceed that step's. The rate includes the wait for a molecule, so it can't exceed the collisions, and methods that all reach that limit may still differ on the barrier. Tunnelling, other conformers and a weakly bound molecule's free gliding are left out, so the spread isn't the whole error. These are single steps on an ideal face, and not rates of growth."}, "known_errors": ["This method's transition states missed our check against measurements: r²SCAN+rVV10 put 18 of 19, mostly of small molecules on silicon and metals, lower against the gas than experiments do, and was off by 0.38 eV on average (76% of their mean size, or 3.7 decades in a rate at 250 °C), and rev-vdW-DF2 by 0.30 eV (59%). A second check judged r²SCAN+rVV10's mean errors by pass marks that we fixed beforehand. Its measurements are mostly of small molecules, and its desorptions mostly of weakly bound ones, near 200 K. The 55 free-energy barriers to desorption from metals were 22% off, mostly too high, which passes, but is no better than guessing one value for all (rev-vdW-DF2 was 30% off, mostly too low, and misses). Without Au and Ag r²SCAN+rVV10's error is 32%, which would miss. The 31 on bare oxides and graphite were 18% off, which passes (rev-vdW-DF2 was 29% off, and misses). The 20 prefactors of desorption were 1.5 decades off, mostly too high, which only just passes, but is no better than guessing one value for all. The 16 free-energy barriers to a first reaction on metals were 26% off, mostly too low, which misses (rev-vdW-DF2 was 26% off, mostly too low, and misses). The 14 free-energy barriers to a layer's decomposition on metals were 51% off, mostly too high, which misses, and is no better than guessing one value for all (rev-vdW-DF2 was 50% off, and misses). The worst was four times too high, in a perfect layer that left its fragments no free site, and 3 more layers gave no value. The 10 chances that a precursor reacts at a collision were 4.2 decades off, too high in 8, which misses, and is no better than guessing one value for all (rev-vdW-DF2 was 4.0 decades off, too high in 8, and misses). About half of those references are our estimates from the dose that saturates a face, whereas the calculation is for its best site. The 12 chances that H₂ or CH₄ reacts at a collision with a metal were 1.6 decades off, too high in 12, which passes (rev-vdW-DF2 was 1.0 decades off, too high in 10, and passes). The 43 full layers' densities were 27% off, which misses. On metals the outcome was right for 42 of 43 molecules that react on heating, and 18 of 27 that leave whole, which misses. Another 5 of its slowest cases hadn't ended. No rate was checked for a precursor of Mo, Ru or Hf, on a native oxide, or for any precursor on a layer.", "The layer is one packing in a small periodic cell, on an ideal slab, and a missing molecule repeats in every cell. A real layer has a range of gaps, and boundaries and dirt, and can spread aside to make room. A co-reactant can also change it, as by hydrolysing a silane's remaining ligands. So these numbers don't say whether a real film grows. No barrier in a layer has been checked against a measurement.", "Forty cases on layers were searched again, from another seed and with twice the effort. In r²SCAN+rVV10, 76 bound states moved by 0.06 eV on average (5% of the binding), and three were lower by 0.2 to 0.9 eV. 126 reactions' tops moved by 0.15 eV (13% of their mean distance from the gas's level): 12 were lower by 0.2 to 1.3 eV, and 14 higher by 0.2 to 1.0. So the fastest rate at 250 °C moved over a hundredfold on 17 of 75 faces. Both searches share their potentials and their rules for sites, and can miss the same path.", "Outside the rates, energies are electronic ones, extrapolated to no smearing, with no zero-point, thermal or entropy terms and no spin–orbit coupling. They hold for this slab and coverage, and the slab's size wasn't varied for this case.", "These are calculated steps on ideal slabs, and no forecast of whether or where a film grows, even where the methods agree. A rule that we built on such steps called 22 of 50 published cases of selective deposition rightly (44%), where always saying “no selectivity” gets 25.", "The Al₂O₃ slab isn't in its lowest form. The values here count from the slab as it was prepared, unless they say otherwise."], "doubts": ["This is one patch of 1.1 nm² of one glass, whose sites differ from each other and from other patches'."], "on_the_full_layer": {"the_layer_alone": {"room_above_the_roomiest_site_Å": 2.7, "gap_eV": {"r²SCAN+rVV10": 3.06, "HSE06-D3(BJ)": 3.78}, "band_edges_from_the_vacuum_eV": {"r²SCAN+rVV10": {"highest_filled": -5.41, "lowest_empty": -2.35}, "HSE06-D3(BJ)": {"highest_filled": -5.93, "lowest_empty": -2.15}}, "dipole_e_Å": -0.42}, "binding": {"value": {"quantity": "adsorption energy of the whole precursor, which is negative where it binds", "eV": {"r²SCAN+rVV10": -0.48, "HSE06-D3(BJ)": -0.54, "optB88-vdW": -0.6, "rev-vdW-DF2": -0.37, "ωB97M-V": -0.55, "r²SCAN+rVV10 on a finer k-mesh": -0.48}, "agreement": "The slab's 5 methods with dispersion agree on the sign, and span 0.23 eV, or 48% of r²SCAN+rVV10's value."}, "held_by": "hydrogen bonding of its O to the face's H", "shortest_distances_Å": {"its O to the face's H": 2.04}, "height_of_its_Mo_above_the_undisturbed_layer's_highest_heavy_atom_Å": 2.3, "bader_charge_of_the_bound_molecule_e": -0.03}, "reactions": [{"sort": "loss of its CO to the gas", "equation": "Mo(CO)₆ → Mo(CO)₅* + CO"}, {"sort": "an attack at a lone pair of the inhibitor's S", "equation": "[C₂H₅S]* + Mo(CO)₆ → [C₂H₅S]Mo(CO)₅* + CO", "outcome": "DFT converged a saddle, which in the learned potential leads from the whole precursor to the products. On the way in between the inhibitors, the potential found no hump that lay above both its own top of the reaction and a level 1.1 eV under the gas.", "doubts": ["Its by-product was started where a simple model of dispersion holds it well, so it may bind more strongly elsewhere on the surface."], "values": [{"quantity": "energy of the saddle, from the layer and the gas apart", "eV": {"r²SCAN+rVV10": 0.73, "HSE06-D3(BJ)": 0.69, "optB88-vdW": 0.57, "rev-vdW-DF2": 0.85, "ωB97M-V": 0.66, "r²SCAN+rVV10 on a finer k-mesh": 0.73}, "agreement": "The slab's 5 methods with dispersion agree on the sign, and span 0.28 eV, or 38% of r²SCAN+rVV10's value."}, {"quantity": "barrier, from the bound precursor to the saddle", "eV": {"r²SCAN+rVV10": 1.21, "HSE06-D3(BJ)": 1.23, "optB88-vdW": 1.18, "rev-vdW-DF2": 1.22, "ωB97M-V": 1.22, "r²SCAN+rVV10 on a finer k-mesh": 1.21}, "agreement": "The slab's 5 methods with dispersion span 0.05 eV, or 4% of r²SCAN+rVV10's value."}, {"quantity": "reaction energy with all the products on the surface, from the layer and the gas apart", "eV": {"r²SCAN+rVV10": 0.14, "HSE06-D3(BJ)": 0.03, "optB88-vdW": 0.0, "rev-vdW-DF2": 0.3, "ωB97M-V": -0.06, "r²SCAN+rVV10 on a finer k-mesh": 0.13}, "agreement": "The slab's 5 methods with dispersion disagree on the sign, and span 0.36 eV, or 257% of r²SCAN+rVV10's value."}, {"quantity": "reaction energy with its last product in the gas, from the layer and the gas apart", "eV": {"r²SCAN+rVV10": 0.28, "HSE06-D3(BJ)": 0.17, "optB88-vdW": 0.2, "rev-vdW-DF2": 0.42, "ωB97M-V": 0.08, "r²SCAN+rVV10 on a finer k-mesh": 0.27}, "agreement": "The slab's 5 methods with dispersion agree on the sign, and span 0.34 eV, or 121% of r²SCAN+rVV10's value."}], "states": [{"state": "the reaction's top", "energy_eV": 0.73, "lengths_Å": {"Mo142–S128": 3.15, "Mo142–C143": 2.84}, "height_of_its_Mo_above_the_undisturbed_layer's_highest_heavy_atom_Å": 1.3, "bonded_neighbours_Å": {"S128": "C127 1.83, Al87 2.25", "Mo142": "C153 1.94, C149 2.02, C145 2.04, C151 2.06, C147 2.06", "C143": "O144 1.13"}, "bader_charges_e": {"S128": -0.78, "Mo142": 1.43, "C143": 1.12}, "gap_eV": {"r²SCAN+rVV10": 2.41, "HSE06-D3(BJ)": 3.09}, "dipole_e_Å": -0.92}, {"state": "the products on the surface", "energy_eV": 0.14, "lengths_Å": {"Mo142–S128": 2.64, "Mo142–C143": 4.76}, "height_of_its_Mo_above_the_undisturbed_layer's_highest_heavy_atom_Å": 0.7, "bonded_neighbours_Å": {"S128": "C127 1.84, Al87 2.27, Mo142 2.64", "Mo142": "C153 1.97, C149 2.00, C145 2.04, C151 2.06, C147 2.06, S128 2.64", "C143": "O144 1.13"}, "bader_charges_e": {"S128": -0.79, "Mo142": 1.42, "C143": 1.22}, "gap_eV": {"r²SCAN+rVV10": 2.67, "HSE06-D3(BJ)": 3.23}, "dipole_e_Å": -1.04}, {"state": "the surface without what leaves", "energy_eV": 0.28, "lengths_Å": {"Mo142–S128": 2.64}, "height_of_its_Mo_above_the_undisturbed_layer's_highest_heavy_atom_Å": 0.7, "bonded_neighbours_Å": {"S128": "C127 1.84, Al87 2.27, Mo142 2.64", "Mo142": "C153 1.97, C149 2.00, C145 2.04, C151 2.06, C147 2.06, S128 2.64"}, "bader_charges_e": {"S128": -0.79, "Mo142": 1.42}, "gap_eV": {"r²SCAN+rVV10": 2.67, "HSE06-D3(BJ)": 3.22}, "dipole_e_Å": -1.03}], "positions_Å": {"the reaction's top": "Al87 7.49 5.20 15.99; C127 4.82 5.10 17.81; S128 6.60 5.44 18.05; Mo142 7.22 4.61 21.03; C143 5.09 6.47 20.73; O144 4.38 7.02 21.41; C145 5.52 3.92 21.92; O146 4.61 3.48 22.47; C147 7.35 6.18 22.36; O148 7.48 6.98 23.16; C149 7.19 2.94 19.89; O150 7.16 1.94 19.31; C151 9.01 5.26 20.25; O152 10.04 5.62 19.89; C153 8.19 3.59 22.36; O154 8.76 2.97 23.14"}}], "rates": {"celsius": [150, 250, 350], "gas_pressure_Pa": 10, "log10_collisions_with_a_site_per_second": [4.2, 4.2, 4.1], "the_whole_molecule": {"vibrations": "estimated", "entropy_of_adsorption_J_per_mol_K_at_250_C_and_1_bar": -162, "desorption": {"log10_prefactor_per_second_at_250_C": 16.4, "arrhenius_activation_energy_eV_at_250_C": {"r²SCAN+rVV10": 0.37, "optB88-vdW": 0.49, "HSE06-D3(BJ)": 0.43, "ωB97M-V": 0.44}, "log10_rate_constant_per_second": {"r²SCAN+rVV10": [12.0, 12.9, "at once"], "rev-vdW-DF2": ["at once", "at once", "at once"], "optB88-vdW": [10.6, 11.7, 12.4], "HSE06-D3(BJ)": [11.3, 12.3, 12.9], "ωB97M-V": [11.1, 12.2, 12.8]}}, "log10_share_of_sites_taken_if_it_did_not_react": {"r²SCAN+rVV10": [-7.8, -8.7, -9.3], "rev-vdW-DF2": [-9.1, -9.8, -10.2], "optB88-vdW": [-6.4, -7.6, -8.3], "HSE06-D3(BJ)": [-7.1, -8.1, -8.8], "ωB97M-V": [-6.9, -8.0, -8.7], "spread": [2.7, 2.2, 1.9]}}, "reactions": [{"equation": "Mo(CO)₆ → Mo(CO)₅* + CO"}, {"equation": "[C₂H₅S]* + Mo(CO)₆ → [C₂H₅S]Mo(CO)₅* + CO, where the inhibitor's group is in square brackets", "vibrations": "calculated and estimated", "over_its_transition_state_from_the_bound_molecule": {"log10_prefactor_per_second_at_250_C": 12.8, "arrhenius_activation_energy_eV_at_250_C": {"r²SCAN+rVV10": 1.2, "rev-vdW-DF2": 1.21, "optB88-vdW": 1.16, "HSE06-D3(BJ)": 1.22, "ωB97M-V": 1.2}, "log10_rate_constant_per_second": {"r²SCAN+rVV10": [-1.4, 1.3, 3.1], "rev-vdW-DF2": [-1.6, 1.2, 3.0], "optB88-vdW": [-1.0, 1.6, 3.4], "HSE06-D3(BJ)": [-1.7, 1.1, 3.0], "ωB97M-V": [-1.5, 1.2, 3.1], "spread": [0.7, 0.5, 0.4]}}, "log10_reverse_rate_constant_per_second": {"r²SCAN+rVV10": [5.7, 7.0, 7.9], "rev-vdW-DF2": [6.2, 7.5, 8.3], "optB88-vdW": [6.0, 7.2, 8.1], "HSE06-D3(BJ)": [4.9, 6.4, 7.4], "ωB97M-V": [4.1, 5.7, 6.9], "spread": [2.1, 1.8, 1.4]}, "desorption_of_its_by_product": "at once", "log10_chance_that_a_colliding_molecule_reacts_before_it_leaves": {"r²SCAN+rVV10": [-13.5, -11.6, -10.3], "rev-vdW-DF2": [-14.9, -12.8, -11.3], "optB88-vdW": [-11.6, -10.1, -9.0], "HSE06-D3(BJ)": [-13.0, -11.2, -10.0], "ωB97M-V": [-12.6, -10.9, -9.7], "spread": [3.3, 2.7, 2.3]}, "log10_rate_per_site_per_second_if_it_were_the_only_reaction": {"r²SCAN+rVV10": [-9.3, -7.4, -6.2], "rev-vdW-DF2": [-10.7, -8.6, -7.2], "optB88-vdW": [-7.4, -5.9, -4.9], "HSE06-D3(BJ)": [-8.8, -7.1, -5.9], "ωB97M-V": [-8.4, -6.8, -5.6], "spread": [3.3, 2.7, 2.3]}}]}}, "on_the_layer_with_one_molecule_missing": {"the_layer_alone": {"room_above_the_roomiest_site_Å": 4.5, "gap_eV": {"r²SCAN+rVV10": 3.43, "HSE06-D3(BJ)": 4.17}, "band_edges_from_the_vacuum_eV": {"r²SCAN+rVV10": {"highest_filled": -5.78, "lowest_empty": -2.35}, "HSE06-D3(BJ)": {"highest_filled": -6.32, "lowest_empty": -2.15}}, "dipole_e_Å": -0.42}, "binding": {"value": {"quantity": "adsorption energy of the whole precursor, which is negative where it binds", "eV": {"r²SCAN+rVV10": -0.69, "HSE06-D3(BJ)": -0.75, "optB88-vdW": -0.83, "rev-vdW-DF2": -0.57, "ωB97M-V": -0.75, "r²SCAN+rVV10 on a finer k-mesh": -0.69}, "agreement": "The slab's 5 methods with dispersion agree on the sign, and span 0.26 eV, or 38% of r²SCAN+rVV10's value."}, "held_by": "hydrogen bonding of its O to the face's H", "shortest_distances_Å": {"its O to the face's H": 2.21}, "height_of_its_Mo_above_the_undisturbed_layer's_highest_heavy_atom_Å": 1.7, "bader_charge_of_the_bound_molecule_e": -0.04}, "reactions": [{"sort": "loss of its CO to the gas", "equation": "Mo(CO)₆ → Mo(CO)₅* + CO", "outcome": "DFT converged a saddle, which in the learned potential leads from the whole precursor to the products. On the way in between the inhibitors, the potential found no hump that lay above both its own top of the reaction and a level 1.1 eV under the gas.", "doubts": ["Its by-product was started where a simple model of dispersion holds it well, so it may bind more strongly elsewhere on the surface."], "values": [{"quantity": "energy of the saddle, from the layer and the gas apart", "eV": {"r²SCAN+rVV10": 0.51, "HSE06-D3(BJ)": 0.51, "optB88-vdW": 0.36, "rev-vdW-DF2": 0.66, "ωB97M-V": 0.51, "r²SCAN+rVV10 on a finer k-mesh": 0.51}, "agreement": "The slab's 5 methods with dispersion agree on the sign, and span 0.30 eV, or 59% of r²SCAN+rVV10's value."}, {"quantity": "barrier, from the bound precursor to the saddle", "eV": {"r²SCAN+rVV10": 1.2, "HSE06-D3(BJ)": 1.26, "optB88-vdW": 1.18, "rev-vdW-DF2": 1.23, "ωB97M-V": 1.26, "r²SCAN+rVV10 on a finer k-mesh": 1.2}, "agreement": "The slab's 5 methods with dispersion span 0.08 eV, or 7% of r²SCAN+rVV10's value."}, {"quantity": "reaction energy with all the products on the surface, from the layer and the gas apart", "eV": {"r²SCAN+rVV10": 0.12, "HSE06-D3(BJ)": 0.02, "optB88-vdW": -0.04, "rev-vdW-DF2": 0.3, "ωB97M-V": -0.05, "r²SCAN+rVV10 on a finer k-mesh": 0.11}, "agreement": "The slab's 5 methods with dispersion disagree on the sign, and span 0.35 eV, or 292% of r²SCAN+rVV10's value."}, {"quantity": "reaction energy with its last product in the gas, from the layer and the gas apart", "eV": {"r²SCAN+rVV10": 0.26, "HSE06-D3(BJ)": 0.17, "optB88-vdW": 0.14, "rev-vdW-DF2": 0.41, "ωB97M-V": 0.1, "r²SCAN+rVV10 on a finer k-mesh": 0.26}, "agreement": "The slab's 5 methods with dispersion agree on the sign, and span 0.31 eV, or 119% of r²SCAN+rVV10's value."}], "states": [{"state": "the reaction's top", "energy_eV": 0.51, "lengths_Å": {"Mo136–O101": 2.77, "Mo136–C137": 2.7}, "height_of_its_Mo_above_the_undisturbed_layer's_highest_heavy_atom_Å": 0.7, "bonded_neighbours_Å": {"O101": "H102 0.96, Al75 1.74", "Mo136": "C147 1.94, C143 2.04, C145 2.05, C139 2.05, C141 2.05", "C137": "O138 1.14"}, "bader_charges_e": {"O101": -1.43, "Mo136": 1.46, "C137": 1.07}, "gap_eV": {"r²SCAN+rVV10": 2.52, "HSE06-D3(BJ)": 3.22}, "dipole_e_Å": -0.97}, {"state": "the products on the surface", "energy_eV": 0.12, "lengths_Å": {"Mo136–O101": 2.36, "Mo136–C137": 4.22}, "height_of_its_Mo_above_the_undisturbed_layer's_highest_heavy_atom_Å": 0.2, "bonded_neighbours_Å": {"O101": "H102 0.96, Al75 1.76, Mo136 2.36", "Mo136": "C147 1.96, C145 2.03, C139 2.04, C141 2.04, C143 2.05, O101 2.36", "C137": "O138 1.13"}, "bader_charges_e": {"O101": -1.41, "Mo136": 1.47, "C137": 1.21}, "gap_eV": {"r²SCAN+rVV10": 2.52, "HSE06-D3(BJ)": 3.08}, "dipole_e_Å": -1.21}, {"state": "the surface without what leaves", "energy_eV": 0.26, "lengths_Å": {"Mo136–O101": 2.36}, "height_of_its_Mo_above_the_undisturbed_layer's_highest_heavy_atom_Å": 0.2, "bonded_neighbours_Å": {"O101": "H102 0.96, Al75 1.76, Mo136 2.36", "Mo136": "C147 1.96, C145 2.03, C139 2.04, C141 2.04, C143 2.05, O101 2.36"}, "bader_charges_e": {"O101": -1.41, "Mo136": 1.47}, "gap_eV": {"r²SCAN+rVV10": 2.51, "HSE06-D3(BJ)": 3.08}, "dipole_e_Å": -1.2}]}, {"sort": "an attack at a lone pair of the inhibitor's S", "equation": "[C₂H₅S]* + Mo(CO)₆ → [C₂H₅S]Mo(CO)₅* + CO", "outcome": "DFT converged a saddle, which in the learned potential leads from the whole precursor to the products. On the way in between the inhibitors, the potential found no hump that lay above both its own top of the reaction and a level 1.1 eV under the gas.", "values": [{"quantity": "energy of the saddle, from the layer and the gas apart", "eV": {"r²SCAN+rVV10": 0.59, "HSE06-D3(BJ)": 0.57, "optB88-vdW": 0.47, "rev-vdW-DF2": 0.76, "ωB97M-V": 0.53, "r²SCAN+rVV10 on a finer k-mesh": 0.6}, "agreement": "The slab's 5 methods with dispersion agree on the sign, and span 0.29 eV, or 49% of r²SCAN+rVV10's value."}, {"quantity": "barrier, from the bound precursor to the saddle", "eV": {"r²SCAN+rVV10": 1.28, "HSE06-D3(BJ)": 1.32, "optB88-vdW": 1.3, "rev-vdW-DF2": 1.32, "ωB97M-V": 1.28, "r²SCAN+rVV10 on a finer k-mesh": 1.29}, "agreement": "The slab's 5 methods with dispersion span 0.04 eV, or 3% of r²SCAN+rVV10's value."}, {"quantity": "reaction energy with all the products on the surface, from the layer and the gas apart", "eV": {"r²SCAN+rVV10": -0.03, "HSE06-D3(BJ)": -0.16, "optB88-vdW": -0.19, "rev-vdW-DF2": 0.11, "ωB97M-V": -0.18, "r²SCAN+rVV10 on a finer k-mesh": -0.03}, "agreement": "The slab's 5 methods with dispersion disagree on the sign, and span 0.30 eV."}, {"quantity": "reaction energy with its last product in the gas, from the layer and the gas apart", "eV": {"r²SCAN+rVV10": 0.19, "HSE06-D3(BJ)": 0.06, "optB88-vdW": 0.08, "rev-vdW-DF2": 0.29, "ωB97M-V": 0.04, "r²SCAN+rVV10 on a finer k-mesh": 0.18}, "agreement": "The slab's 5 methods with dispersion agree on the sign, and span 0.25 eV, or 132% of r²SCAN+rVV10's value."}], "states": [{"state": "the reaction's top", "energy_eV": 0.59, "lengths_Å": {"Mo136–S122": 3.16, "Mo136–C137": 2.87}, "height_of_its_Mo_above_the_undisturbed_layer's_highest_heavy_atom_Å": 1.3, "bonded_neighbours_Å": {"S122": "C121 1.84, Al87 2.24", "Mo136": "C147 1.94, C143 2.02, C145 2.04, C139 2.06, C141 2.07", "C137": "O138 1.13"}, "bader_charges_e": {"S122": -0.8, "Mo136": 1.43, "C137": 1.14}, "gap_eV": {"r²SCAN+rVV10": 2.39, "HSE06-D3(BJ)": 3.08}, "dipole_e_Å": -0.91}, {"state": "the products on the surface", "energy_eV": -0.03, "lengths_Å": {"Mo136–S122": 2.6, "Mo136–C137": 4.82}, "height_of_its_Mo_above_the_undisturbed_layer's_highest_heavy_atom_Å": 1.0, "bonded_neighbours_Å": {"S122": "C121 1.83, Al87 2.27, Mo136 2.60", "Mo136": "C147 1.98, C145 2.04, C141 2.04, C143 2.04, C139 2.05, S122 2.60", "C137": "O138 1.13"}, "bader_charges_e": {"S122": -0.81, "Mo136": 1.41, "C137": 1.21}, "gap_eV": {"r²SCAN+rVV10": 2.79, "HSE06-D3(BJ)": 3.34}, "dipole_e_Å": -0.98}, {"state": "the surface without what leaves", "energy_eV": 0.19, "lengths_Å": {"Mo136–S122": 2.6}, "height_of_its_Mo_above_the_undisturbed_layer's_highest_heavy_atom_Å": 1.0, "bonded_neighbours_Å": {"S122": "C121 1.84, Al87 2.27, Mo136 2.60", "Mo136": "C147 1.97, C145 2.03, C143 2.04, C141 2.04, C139 2.05, S122 2.60"}, "bader_charges_e": {"S122": -0.81, "Mo136": 1.41}, "gap_eV": {"r²SCAN+rVV10": 2.77, "HSE06-D3(BJ)": 3.33}, "dipole_e_Å": -0.97}], "positions_Å": {"the reaction's top": "Al87 7.55 5.15 16.01; C121 5.16 4.54 18.11; S122 6.96 4.93 18.15; Mo136 8.18 3.51 20.70; C137 10.19 4.68 19.01; O138 11.31 4.75 19.17; C139 6.56 4.66 21.24; O140 5.63 5.23 21.60; C141 9.40 4.80 21.77; O142 10.06 5.46 22.43; C143 6.98 2.19 19.78; O144 6.30 1.41 19.26; C145 9.72 2.23 20.34; O146 10.54 1.44 20.20; C147 7.95 2.52 22.36; O148 7.81 1.93 23.33"}}], "rates": {"celsius": [150, 250, 350], "gas_pressure_Pa": 10, "log10_collisions_with_a_site_per_second": [4.2, 4.2, 4.1], "the_whole_molecule": {"vibrations": "estimated", "entropy_of_adsorption_J_per_mol_K_at_250_C_and_1_bar": -162, "desorption": {"log10_prefactor_per_second_at_250_C": 16.4, "arrhenius_activation_energy_eV_at_250_C": {"r²SCAN+rVV10": 0.57, "rev-vdW-DF2": 0.45, "optB88-vdW": 0.72, "HSE06-D3(BJ)": 0.64, "ωB97M-V": 0.64}, "log10_rate_constant_per_second": {"r²SCAN+rVV10": [9.6, 10.9, 11.8], "rev-vdW-DF2": [11.0, 12.1, 12.8], "optB88-vdW": [7.9, 9.5, 10.6], "HSE06-D3(BJ)": [8.8, 10.3, 11.2], "ωB97M-V": [8.8, 10.3, 11.2], "spread": [3.1, 2.6, 2.2]}}, "log10_share_of_sites_taken_if_it_did_not_react": {"r²SCAN+rVV10": [-5.4, -6.7, -7.6], "rev-vdW-DF2": [-6.8, -7.9, -8.6], "optB88-vdW": [-3.7, -5.4, -6.5], "HSE06-D3(BJ)": [-4.6, -6.1, -7.1], "ωB97M-V": [-4.6, -6.1, -7.1], "spread": [3.1, 2.5, 2.1]}}, "reactions": [{"equation": "Mo(CO)₆ → Mo(CO)₅* + CO", "vibrations": "calculated and estimated", "over_its_transition_state_from_the_bound_molecule": {"log10_prefactor_per_second_at_250_C": 11.6, "log10_rate_constant_per_second": {"r²SCAN+rVV10": [-2.4, 0.3, 2.1], "rev-vdW-DF2": [-2.8, 0.0, 1.9], "optB88-vdW": [-2.3, 0.4, 2.2], "HSE06-D3(BJ)": [-3.2, -0.4, 1.6], "ωB97M-V": [-3.2, -0.4, 1.6], "spread": [0.9, 0.8, 0.6]}}, "log10_rate_per_site_per_second_if_it_were_the_only_reaction": {"r²SCAN+rVV10": [-7.8, -6.5, -5.6], "rev-vdW-DF2": [-9.6, -7.9, -6.8], "optB88-vdW": [-5.9, -5.0, -4.3], "HSE06-D3(BJ)": [-7.8, -6.5, -5.5], "ωB97M-V": [-7.8, -6.5, -5.6], "spread": [3.7, 2.9, 2.5]}}, {"equation": "[C₂H₅S]* + Mo(CO)₆ → [C₂H₅S]Mo(CO)₅* + CO, where the inhibitor's group is in square brackets", "vibrations": "calculated and estimated", "over_its_transition_state_from_the_bound_molecule": {"log10_prefactor_per_second_at_250_C": 12.6, "arrhenius_activation_energy_eV_at_250_C": {"r²SCAN+rVV10": 1.26, "rev-vdW-DF2": 1.31, "optB88-vdW": 1.28, "HSE06-D3(BJ)": 1.3, "ωB97M-V": 1.26}, "log10_rate_constant_per_second": {"r²SCAN+rVV10": [-2.4, 0.4, 2.4], "rev-vdW-DF2": [-2.9, 0.0, 2.1], "optB88-vdW": [-2.6, 0.3, 2.3], "HSE06-D3(BJ)": [-2.9, 0.1, 2.1], "ωB97M-V": [-2.4, 0.5, 2.4], "spread": [0.5, 0.5, 0.3]}}, "log10_reverse_rate_constant_per_second": {"r²SCAN+rVV10": [4.9, 6.3, 7.3], "rev-vdW-DF2": [4.6, 6.0, 7.0], "optB88-vdW": [4.5, 6.0, 7.0], "HSE06-D3(BJ)": [3.7, 5.3, 6.4], "ωB97M-V": [3.8, 5.4, 6.5], "spread": [1.2, 1.0, 0.9]}, "desorption_of_its_by_product": {"log10_rate_constant_per_second": {"r²SCAN+rVV10": ["at once", "at once", "at once"], "rev-vdW-DF2": ["at once", "at once", "at once"], "optB88-vdW": [12.6, 13.0, "at once"], "HSE06-D3(BJ)": ["at once", "at once", "at once"], "ωB97M-V": ["at once", "at once", "at once"]}}, "log10_chance_that_a_colliding_molecule_reacts_before_it_leaves": {"r²SCAN+rVV10": [-12.0, -10.4, -9.4], "rev-vdW-DF2": [-13.9, -12.0, -10.7], "optB88-vdW": [-10.5, -9.2, -8.3], "HSE06-D3(BJ)": [-11.7, -10.2, -9.2], "ωB97M-V": [-11.2, -9.8, -8.8], "spread": [3.4, 2.8, 2.4]}, "log10_rate_per_site_per_second_if_it_were_the_only_reaction": {"r²SCAN+rVV10": [-7.8, -6.3, -5.2], "rev-vdW-DF2": [-9.8, -7.9, -6.6], "optB88-vdW": [-6.3, -5.1, -4.2], "HSE06-D3(BJ)": [-7.5, -6.0, -5.0], "ωB97M-V": [-7.0, -5.7, -4.7], "spread": [3.5, 2.8, 2.4]}}]}}, "run_times": ["annealing of the layer with the learned potential PET-MAD and D3(BJ), 2 runs (135 to 141 atoms): 294 to 308 s each on 16 vCPUs (Intel Xeon).", "search for the precursor's poses on the layer with the learned potential PET-MAD and D3(BJ), 2 runs (148 to 154 atoms): 626 to 656 s each on 16 vCPUs (AMD EPYC, Intel Xeon).", "search for the precursor's reaction in the layer with the learned potential PET-MAD and D3(BJ), 4 runs (148 to 154 atoms): 1,894 to 3,318 s each on 16 vCPUs (AMD EPYC).", "r²SCAN+rVV10 relaxation of a molecule in the DFT code, with the learned potential PET-MAD choosing the steps, 2 runs (2 to 13 atoms): 14 to 85 s each on 8 vCPUs (AMD EPYC).", "r²SCAN+rVV10 single point of a molecule in the DFT code, with a search for lower electronic states, 4 runs (2 to 13 atoms): 16 to 60 s each on 8 vCPUs (AMD EPYC).", "r²SCAN+rVV10 relaxation, with the learned potential PET-MAD choosing the steps, 23 runs (135 to 154 atoms): 25 to 520 s each on 16 vCPUs (AMD EPYC, Intel Xeon).", "anneals by molecular dynamics, and relaxations with a learned potential, and not DFT, 6 runs (148 to 154 atoms): 128 to 184 s each on one shared H100.", "r²SCAN+rVV10 single point, with a search for lower electronic states, 22 runs (135 to 154 atoms): 59 to 206 s each on 16 vCPUs (AMD EPYC, Intel Xeon).", "r²SCAN+rVV10 search for a saddle in the DFT code, with the learned potential PET-MAD choosing the steps, 7 runs (148 to 154 atoms): 151 to 2,160 s each on 16 vCPUs (AMD EPYC, Intel Xeon).", "rev-vdW-DF2 single point, with a search for lower electronic states, 4 runs (135 to 154 atoms): 37 to 67 s each on 16 vCPUs (AMD EPYC, Intel Xeon).", "optB88-vdW single point, with a search for lower electronic states, 4 runs (135 to 154 atoms): 41 to 158 s each on 16 vCPUs (AMD EPYC, Intel Xeon).", "HSE06-D3(BJ) single point, with a search for lower electronic states, 2 runs (135 to 141 atoms): 16 to 28 s each on one H100.", "ωB97M-V single point, with a search for lower electronic states, 2 runs (135 to 141 atoms): 28 to 29 s each on one H100.", "rev-vdW-DF2 single point of a molecule in the DFT code, with a search for lower electronic states, 2 runs (2 to 13 atoms): 12 to 25 s each on 8 vCPUs (AMD EPYC).", "optB88-vdW single point of a molecule in the DFT code, with a search for lower electronic states, 2 runs (2 to 13 atoms): 10 to 25 s each on 8 vCPUs (AMD EPYC).", "HSE06-D3(BJ) single point of a molecule in the DFT code, with a search for lower electronic states (13 atoms): 9 s on one H200.", "ωB97M-V single point of a molecule in the DFT code, with a search for lower electronic states (13 atoms): 17 s on one H200.", "HSE06-D3(BJ) single point of a molecule in the DFT code, with a search for lower electronic states (2 atoms): 11 s on 8 vCPUs (AMD EPYC).", "ωB97M-V single point of a molecule in the DFT code, with a search for lower electronic states (2 atoms): 28 s on 8 vCPUs (AMD EPYC).", "rev-vdW-DF2 single points on 7 structures in the DFT code, with a search for lower electronic states, 2 runs (148 to 154 atoms): 305 to 793 s each on 16 vCPUs (AMD EPYC, Intel Xeon).", "optB88-vdW single points on 7 structures in the DFT code, with a search for lower electronic states, 2 runs (148 to 154 atoms): 349 to 475 s each on 16 vCPUs (AMD EPYC, Intel Xeon).", "HSE06-D3(BJ) single points on 7 structures in the DFT code, with a search for lower electronic states, 2 runs (148 to 154 atoms): 105 to 106 s each on one H100.", "ωB97M-V single points on 7 structures in the DFT code, with a search for lower electronic states, 2 runs (148 to 154 atoms): 259 to 315 s each on one H100.", "r²SCAN+rVV10 single points on 7 structures in the DFT code, with a search for lower electronic states, 2 runs (148 to 154 atoms): 1,291 to 4,805 s each on 16 vCPUs (AMD EPYC, Intel Xeon).", "r²SCAN+rVV10 force constants by finite differences in the DFT code, 6 runs (135 to 154 atoms): 67 to 731 s each on 16 vCPUs (AMD EPYC, Intel Xeon).", "r²SCAN+rVV10 force constants by finite differences in the DFT code (13 atoms): 432 s on 8 vCPUs (AMD EPYC).", "HSE06-D3(BJ) single point, with a search for lower electronic states, 2 runs (148 to 154 atoms): 199 to 205 s each on 16 vCPUs (AMD EPYC).", "ωB97M-V single point, with a search for lower electronic states, 2 runs (148 to 154 atoms): 542 to 1,294 s each on 16 vCPUs (AMD EPYC, Intel Xeon)."]}